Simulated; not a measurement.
{"formula": "Ag2HgGeS4", "space_group": "I-42m", "property": "point defect", "of": {"defect": "Er on Hg's site"}, "method": {"name": "HSE06 supercell at one k-point, with the atoms held where r²SCAN left them after a search in PBEsol, and corrected for its size, with the 4f electrons of Er held in the core, as many as Er³⁺ has", "program": "VASP 6.6.1, with our DFT code for the band gap and the permittivities, and pydefect 0.10.1 for the correction", "known_error": "This sort of defect wasn't checked systematically, but donors' levels deeper than 0.1 eV were 0.3 eV from measured ones on average, and anion vacancies' 0.5 eV; any level at which the 4f shell of Er gains or loses an electron is missing, and so is any charge that needs one."}, "notes": ["The 4f electrons of Er are held in the core, so any band edge, level or trapping that they would bring is left out.", "Only the nearest neighbours are listed, so longer bonds may be left out.", "A shallow level's depth isn't the hybrid's own, since the model takes its mass and permittivity from the study in r²SCAN.", "The remaining notes are on the crystal's structure and ground state.", "r²SCAN puts Cu's and Ag's filled d levels too high, so such a compound's gap is typically 0.6 to 1.1 eV too narrow, and can close."], "caution": "Some of these results are doubtful; see the notes after them.", "values": {"host_band_gap_eV": 1.23, "stable_charges": [1, 0], "transition_levels": [{"charges": "+1/0", "above_valence_band_eV": 1.22, "below_conduction_band_eV": 0.01, "kind": "shallow donor"}]}, "structure": {"cell": {"a": 5.627, "c": 11.701}, "sites": [["Ag", "4d", 0, 0.5, 0.25], ["Hg", "2a", 0, 0, 0], ["Ge", "2b", 0, 0, 0.5], ["S", "8i", 0.2232, 0.2232, 0.3837]], "relaxed_in": "r²SCAN", "starting_structure": "a calculated one from the Alexandria database"}, "ground_state": {"method": "r²SCAN", "program": "our DFT code", "energy_above_hull_meV_per_atom": 11, "magnetic_order": "none"}, "notes_on_the_results": {"notes": ["Charges from +1 to −1 were calculated, in a supercell of 48 atoms whose images lie 10.6 Å apart. There, at one mean-value k-point, away from Γ, VASP relaxed eleven defect structures with PBEsol, and then, with r²SCAN, the best at each charge that the defect held. A relaxation stops, often at its first step in the second functional, once it is predicted to gain under 4 meV more in the first or 8 meV in the second, and that gain is counted. One that runs out of steps may have up to 50 meV left. The size correction (after Kumagai and Oba) uses a static permittivity of 10.2 to 15.4 by axis, from our DFT code's perturbation theory with r²SCAN. That functional gives this crystal a direct gap of only 0.55 eV, so the permittivity is a rough one, from a coarse k-mesh that avoids the points of high symmetry.", "VASP then ran HSE06 on two of the defect's structures and on the perfect cell, with the atoms held. Those are the states that were stable in r²SCAN or might become so, and the hybrid hasn't tested any other charge. The valence-band top is the perfect cell's highest level, moved by r²SCAN's step from its k-point to the true top, and the gap of 1.2 eV is HSE06's by our DFT code. These values leave out spin–orbit coupling, which narrows the ground state's gap by 0.03 eV.", "As the Fermi level rises through the gap, the defect's charge goes from +1 to 0. (+1/0) is shallow: no deeper state of its electron was found, and a hydrogen-like model with a calculated band mass of 0.14 free-electron masses binds it by roughly 0.011 eV. No negative state was found to be stable in the gap.", "Counting from the valence-band top, the study from r²SCAN's energies, in the same gap, has (+1/0) shallow, about 0.011 eV from the conduction-band bottom by a hydrogen-like model.", "At a charge of +1, it has 4 S at 2.62 Å, where Hg had 4 S at 2.59 Å.", "The remaining notes are on the crystal's structure and ground state.", "The crystal lies 11 meV per atom above another structure of this formula, one from the Materials Project in space group Pc."]}, "run_times": {"this_property": ["Our DFT code, HSE06 single point with band energies (8 atoms, 75 k-points, bands at 3 k-points): 53 s on 16 vCPUs (AMD EPYC).", "Our DFT code, r²SCAN single point with band energies (8 atoms, 5×5×5 k-mesh, bands at 4 k-points): 11 s on 4 vCPUs (AMD EPYC).", "Our DFT code, r²SCAN DFPT permittivity and Born charges with their ground state (8 atoms, 75 k-points): 4.5 min on 4 vCPUs (AMD EPYC).", "Our DFT code, r²SCAN DFPT Γ-point phonons with their ground state (8 atoms, 75 k-points): 8.2 min on 16 vCPUs (AMD EPYC).", "pydefect, finite-size charge corrections, 14 runs: 2 to 3 s each on 4 vCPUs (AMD EPYC), summing to 34 s.", "Its runs, timed or not, include those on the perfect crystal, and the semilocal search for the defect's structures."]}}